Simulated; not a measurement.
{"material": "Ca on CdZnTe₂(110)", "family": "semiconductors under one contact", "design": {"semiconductor": "CdZnTe2", "face": "(110)", "contact": "Ca"}, "name": "Ca on CdZnTe₂(110)", "semiconductor": "CdZnTe2", "semiconductor_face": "(110)", "contact": "Ca", "contact_structure": "fcc", "contact_space_group": "Fm-3m", "spin": "none, so any magnetic order is left out", "terminating_element": null, "segregated_element": null, "method": "Periodic cells of alternating semiconductor and contact, each with two interfaces and its own orientation of the contact, which takes the strain. The learned potential PET-MAD chose each cell's endings and arrangement. Our DFT code then relaxed all but the semiconductor's middle in r²SCAN (PAW, 480 eV). A barrier joins r²SCAN's Fermi level to the bulk's HSE06 band edges through the electrostatic potential in that middle, with spin–orbit coupling in the valence edge. It and the interface energy are means of the cell's two interfaces. The interface energy is against the bulk semiconductor and the strained contact, whose strain energy is the learned potential's, at the chemical potentials given, which are in the middle of any range that is left free, and against the pure element for any added atoms. That with no reservoir has each cell at the potentials that favour it least, of those that the two crystals allow with the difference between the two mixed elements held as given. A relaxation has settled once its forces are under 0.12 eV/Å and the next step promises under 0.03 eV, or once they are under 0.35 eV/Å and two steps have gained under 0.03 eV.", "check_against_measurements": {"summary": "The calculated electron barriers were compared with 84 published values, for cleanly laid metals and a few silicides on 16 semiconductors, and their difference between two semiconductors under one contact was 0.42 eV off (root mean square), or 0.38 eV without two partly finished cases. Diamond, SiC, GaN and ZnO were then set aside, as their barriers had been 0.6 to 1.2 eV off in separate checks of changing the contact, and on the other eleven it was 0.30 eV off, against 0.58 eV for predicting none, with barriers that were 0.16 eV too low on average, and nearly 0.4 eV on ZnS, ZnTe and CdTe. The difference between two contacts on one III–V crystal was worse than predicting none, and so was that between two nitrides or other such compounds on Si or Ge. On Ge, counting a later comparison, six of the seven contacts that were calculated under 0.35 eV measure 0.49 to 0.60. The ordered alloys, InAs, GaSb, AlSb, AlP, BP, BAs, BeTe, CdSe, the polar faces of CdS, compound contacts on any of these but Si and Ge, hole barriers, interface energies and the effect of changing the face are unchecked.", "properties": {"electron barrier": {"bar": "missed, with an error in a change of 0.42 eV, against a bar of 0.40 and 1.50 for predicting no change, once two partly finished cases are counted", "least_change_taken_as_resolved": "0.45 eV"}}, "failed": {"a barrier's change between two contacts on one III–V crystal": "an error in a change of 0.22 eV, against a bar of 0.40 and 0.17 for predicting no change", "a barrier's change between two nitrides or other such compounds on Si or Ge": "an error in a change of 0.36 eV, against a bar of 0.40 and 0.26 for predicting no change"}}, "notes": ["every interface is clean and at 0 K; the search lets the outer 3 to 4 Å of each crystal mix, which for a reactive metal can take up most or all of the contact, as that may be only 11 Å thick", "the search is short and can miss the lowest arrangement, and the barriers have no image lowering or band bending", "the k-mesh is shifted to leave out the zone's centre, so states at a band's very edge aren't sampled; a negative barrier means that the Fermi level lies in the band, and its size is rough", "VASP supplied the band edges' small steps from the k-mesh to the true extrema, and the spin–orbit shift", "the two mixed elements' chemical potentials differ as the energies of formation of CdTe and ZnTe do, or as nearly as the contact allows", "CdZnTe₂ is an ordered crystal, which stands for the alloy with equal parts", "a parent compound's calculated gap is 0.2 to 0.4 eV too narrow, so this crystal's is probably narrower than the real alloy's"], "caution": "Some of these results are doubtful; see the notes after them.", "electron_barrier_eV": 0.11, "hole_barrier_eV": 1.36, "hse06_band_gap_eV": 1.48, "interface_energy_J_per_m2": -3.11, "interface_energy_with_no_reservoir_J_per_m2": -2.85, "values_are": "means over the cells", "cells_without_a_result": 0, "barrier_standard_error_eV": 0.14, "barrier_standard_error_is": "from the 0.14 eV by which such a contact's cells usually scatter", "chemical_potentials_against_the_elements_eV": {"Cd": -0.56, "Zn": -0.56, "Te": -0.56, "Ca": 0.0}, "cells": [{"contact_face": "(110)", "contact_strains_percent": [-0.8, -1.7], "area_angstrom2": 85.5, "formula": "Ca27Cd21Te45Zn19", "electron_barrier_eV": 0.11, "hole_barrier_eV": 1.36, "interface_energy_J_per_m2": -3.11, "rough_electron_barriers_at_the_semiconductors_upper_and_lower_faces_from_the_field_in_its_middle_eV": [0.17, 0.06], "depth_of_the_deepest_atom_whose_bonding_differs_from_the_bulks_angstrom": 4.6, "k_mesh": [4, 2, 1], "largest_force_eV_per_angstrom": 0.056, "relaxation_settled": true, "thickest_mixed_layer_angstrom": 8.2, "contact_atoms": 27, "contact_atoms_over_3.6_angstrom_from_the_semiconductors": 0, "structure_from_the_learned_potential": {"lattice_angstrom": [[4.468, 6.376, 0.0], [-8.936, 6.376, 0.0], [1.037, -1.416, 41.784]], "species": ["Cd", "Te", "Ca", "Te", "Te", "Cd", "Ca", "Ca", "Te", "Ca", "Cd", "Te", "Ca", "Te", "Zn", "Te", "Te", "Ca", "Ca", "Zn", "Zn", "Cd", "Te", "Te", "Te", "Cd", "Cd", "Zn", "Te", "Zn", "Te", "Zn", "Te", "Te", "Cd", "Te", "Cd", "Te", "Cd", "Zn", "Te", "Zn", "Te", "Zn", "Te", "Te", "Cd", "Te", "Cd", "Te", "Cd", "Zn", "Te", "Zn", "Te", "Zn", "Te", "Te", "Cd", "Te", "Cd", "Te", "Cd", "Zn", "Te", "Zn", "Te", "Zn", "Te", "Te", "Cd", "Te", "Cd", "Te", "Cd", "Zn", "Zn", "Cd", "Te", "Zn", "Te", "Ca", "Cd", "Ca", "Cd", "Te", "Te", "Ca", "Te", "Ca", "Te", "Ca", "Ca", "Te", "Ca", "Te", "Te", "Ca", "Te", "Zn", "Ca", "Ca", "Ca", "Ca", "Ca", "Ca", "Ca", "Ca", "Ca", "Ca", "Ca", "Ca"], "cartesian_positions_angstrom": [[-0.631, 5.416, -19.988], [-4.822, 9.968, -18.752], [-7.96, 5.786, -17.089], [-1.735, 1.419, -17.037], [-5.532, 3.725, -16.9], [-1.663, 5.961, -17.414], [1.965, 4.853, -16.294], [-3.531, 8.589, -15.321], [-6.521, 8.166, -16.06], [0.274, 8.088, -14.904], [-3.389, 5.379, -15.126], [-4.524, 11.374, -14.333], [-0.072, 1.879, -14.171], [-0.177, 5.019, -14.165], [-5.936, 8.16, -12.97], [-2.089, 8.34, -12.498], [2.022, 8.023, -12.3], [-6.721, 5.229, -12.282], [2.334, 4.874, -12.075], [-4.106, 6.541, -12.859], [-0.258, 6.578, -11.922], [-7.584, 8.338, -10.799], [-4.403, 5.132, -10.175], [0.049, 4.935, -9.936], [-4.377, 11.269, -9.99], [-2.27, 3.283, -9.985], [-2.108, 9.638, -9.694], [-4.571, 6.405, -7.784], [-2.213, 7.745, -7.749], [-8.834, 6.384, -7.758], [-6.71, 7.954, -7.967], [0.092, 6.405, -7.718], [2.293, 7.859, -7.843], [-4.468, 4.912, -5.585], [-2.234, 9.564, -5.585], [-4.468, 11.288, -5.585], [2.234, 3.188, -5.585], [0.0, 4.912, -5.585], [-2.234, 3.188, -5.585], [-4.468, 6.376, -3.351], [-2.234, 7.841, -3.351], [-8.936, 6.376, -3.351], [-6.702, 7.841, -3.351], [0.0, 6.376, -3.351], [2.234, 7.841, -3.351], [-4.468, 4.912, -1.117], [-2.234, 9.564, -1.117], [-4.468, 11.288, -1.117], [2.234, 3.188, -1.117], [0.0, 4.912, -1.117], [-2.234, 3.188, -1.117], [-4.468, 6.376, 1.117], [-2.234, 7.841, 1.117], [-8.936, 6.376, 1.117], [-6.702, 7.841, 1.117], [0.0, 6.376, 1.117], [2.234, 7.841, 1.117], [-4.468, 4.912, 3.351], [-2.234, 9.564, 3.351], [-4.468, 11.288, 3.351], [2.234, 3.188, 3.351], [0.0, 4.912, 3.351], [-2.234, 3.188, 3.351], [-4.468, 6.376, 5.585], [-2.234, 7.841, 5.585], [-8.936, 6.376, 5.585], [-6.702, 7.841, 5.585], [0.0, 6.376, 5.585], [2.234, 7.841, 5.585], [-4.553, 4.912, 7.802], [-2.316, 9.51, 7.871], [-4.421, 11.397, 7.868], [2.313, 3.216, 7.771], [-0.225, 4.644, 7.692], [-2.773, 2.745, 8.062], [0.13, 6.919, 9.094], [0.619, 0.144, 10.168], [2.674, 7.282, 9.986], [-6.33, 8.206, 10.286], [-4.354, 6.125, 10.161], [-2.132, 7.71, 10.306], [-0.029, 3.568, 10.534], [-5.931, 4.84, 11.831], [0.304, 8.262, 12.132], [4.626, 4.72, 12.04], [1.711, 5.445, 12.369], [-1.577, 3.109, 13.352], [-3.15, 5.953, 13.178], [-4.493, 8.65, 13.768], [1.493, 2.517, 13.647], [-0.856, 7.362, 15.022], [-6.589, 3.926, 14.806], [2.265, 6.807, 15.205], [-4.1, 4.931, 16.352], [-5.256, 7.742, 16.533], [0.839, 0.156, 15.688], [1.869, 4.01, 16.796], [-1.14, 4.404, 16.205], [2.428, 8.43, 18.212], [-5.781, 5.542, 18.683], [0.859, 1.854, 19.146], [-2.687, 4.711, 19.606], [4.636, 4.788, 18.174], [-0.888, 8.671, 18.004], [-6.448, 4.209, 21.069], [-2.012, 1.878, 22.054], [-4.454, 7.74, 20.206], [1.086, 5.812, 19.358], [-0.897, 7.064, 22.275], [3.435, 4.706, 22.01], [-3.82, 5.255, 23.533], [1.732, 1.189, 22.994]]}, "structure_relaxed_in_r2scan": {"lattice_angstrom": [[4.468, 6.376, 0.0], [-8.936, 6.376, 0.0], [1.157, -1.535, 42.109]], "species": ["Cd", "Te", "Ca", "Te", "Te", "Cd", "Ca", "Ca", "Te", "Ca", "Cd", "Te", "Ca", "Te", "Zn", "Te", "Te", "Ca", "Ca", "Zn", "Zn", "Cd", "Te", "Te", "Te", "Cd", "Cd", "Zn", "Te", "Zn", "Te", "Zn", "Te", "Te", "Cd", "Te", "Cd", "Te", "Cd", "Zn", "Te", "Zn", "Te", "Zn", "Te", "Te", "Cd", "Te", "Cd", "Te", "Cd", "Zn", "Te", "Zn", "Te", "Zn", "Te", "Te", "Cd", "Te", "Cd", "Te", "Cd", "Zn", "Te", "Zn", "Te", "Zn", "Te", "Te", "Cd", "Te", "Cd", "Te", "Cd", "Zn", "Zn", "Cd", "Te", "Zn", "Te", "Ca", "Cd", "Ca", "Cd", "Te", "Te", "Ca", "Te", "Ca", "Te", "Ca", "Ca", "Te", "Ca", "Te", "Te", "Ca", "Te", "Zn", "Ca", "Ca", "Ca", "Ca", "Ca", "Ca", "Ca", "Ca", "Ca", "Ca", "Ca", "Ca"], "cartesian_positions_angstrom": [[-0.92, 5.588, -20.128], [-5.012, 10.199, -19.076], [-7.982, 5.77, -17.216], [-1.702, 1.444, -17.019], [-5.672, 3.674, -16.982], [-1.774, 6.214, -17.54], [2.014, 4.898, -16.288], [-3.671, 8.638, -15.142], [-6.56, 8.223, -16.2], [0.308, 8.264, -14.835], [-3.289, 5.326, -15.204], [-4.427, 11.553, -14.412], [0.081, 1.95, -14.112], [-0.113, 5.096, -14.192], [-5.869, 8.313, -12.883], [-2.077, 8.291, -12.445], [2.093, 7.998, -12.272], [-6.737, 5.135, -12.267], [2.426, 4.798, -12.136], [-4.182, 6.46, -12.914], [-0.189, 6.571, -11.925], [-7.711, 8.005, -10.878], [-4.422, 5.067, -10.114], [0.093, 4.891, -9.958], [-4.379, 11.203, -9.927], [-2.251, 3.292, -9.993], [-2.1, 9.572, -9.696], [-4.608, 6.414, -7.8], [-2.209, 7.713, -7.718], [-8.8, 6.396, -7.772], [-6.713, 7.991, -7.98], [0.108, 6.384, -7.768], [2.307, 7.856, -7.83], [-4.468, 4.912, -5.585], [-2.234, 9.564, -5.585], [-4.468, 11.288, -5.585], [2.234, 3.188, -5.585], [0.0, 4.912, -5.585], [-2.234, 3.188, -5.585], [-4.468, 6.376, -3.351], [-2.234, 7.841, -3.351], [-8.936, 6.376, -3.351], [-6.702, 7.841, -3.351], [0.0, 6.376, -3.351], [2.234, 7.841, -3.351], [-4.468, 4.912, -1.117], [-2.234, 9.564, -1.117], [-4.468, 11.288, -1.117], [2.234, 3.188, -1.117], [0.0, 4.912, -1.117], [-2.234, 3.188, -1.117], [-4.468, 6.376, 1.117], [-2.234, 7.841, 1.117], [-8.936, 6.376, 1.117], [-6.702, 7.841, 1.117], [0.0, 6.376, 1.117], [2.234, 7.841, 1.117], [-4.468, 4.912, 3.351], [-2.234, 9.564, 3.351], [-4.468, 11.288, 3.351], [2.234, 3.188, 3.351], [0.0, 4.912, 3.351], [-2.234, 3.188, 3.351], [-4.468, 6.376, 5.585], [-2.234, 7.841, 5.585], [-8.936, 6.376, 5.585], [-6.702, 7.841, 5.585], [0.0, 6.376, 5.585], [2.234, 7.841, 5.585], [-4.48, 4.918, 7.769], [-2.255, 9.563, 7.84], [-4.417, 11.384, 7.841], [2.305, 3.249, 7.773], [-0.182, 4.713, 7.64], [-2.617, 2.802, 8.11], [0.125, 6.947, 9.161], [0.64, 0.094, 10.209], [2.666, 7.21, 9.953], [-6.376, 8.25, 10.255], [-4.354, 6.038, 10.228], [-2.182, 7.82, 10.217], [-0.132, 3.543, 10.444], [-5.886, 4.662, 11.882], [0.201, 8.287, 12.152], [4.625, 4.671, 12.045], [1.601, 5.433, 12.269], [-1.65, 3.132, 13.284], [-3.242, 5.945, 13.2], [-4.567, 8.669, 13.834], [1.437, 2.436, 13.36], [-0.851, 7.31, 15.036], [-6.59, 3.783, 14.8], [2.216, 6.762, 15.089], [-4.157, 5.007, 16.25], [-5.613, 7.718, 16.54], [0.785, 0.036, 15.21], [1.771, 4.081, 16.937], [-1.188, 4.398, 16.152], [2.5, 8.269, 17.936], [-5.63, 5.358, 18.615], [0.801, 2.024, 19.532], [-2.706, 4.254, 19.997], [4.689, 4.922, 17.981], [-0.822, 8.731, 17.954], [-6.512, 4.332, 21.04], [-1.984, 1.96, 23.143], [-4.323, 7.629, 20.12], [1.212, 5.948, 19.522], [-0.92, 7.168, 22.274], [3.318, 4.77, 22.216], [-3.753, 5.268, 23.604], [1.814, 1.177, 23.155]]}}], "notes_on_the_results": {"notes": ["in cell 1 the two interfaces together are rich in the semiconductor's anions, as the search could choose among a face's endings and add atoms; a real contact with fewer to draw on could have another barrier", "in cell 1 none of the contact's atoms is clear of the semiconductor's, so the Fermi level is the reacted layer's, which needn't be a metal", "at electron barriers under 0.16 eV the Fermi level is inside r²SCAN's own conduction band, whose electrons may hold the barrier up", "in its cell the two crystals have mixed, so the interface isn't abrupt: the barrier there is that of the mixed layer found, and not of the contact's own crystal and face, and the interface energy includes the heat of that reaction, as far as this thin cell and short search let it go", "the search could add or remove atoms at the chemical potentials given, as if from a reservoir, and the interface energy includes what that gained; had the two crystals been their only source, with pure elements left over or the alloy's proportions shifted, the same cells would give −2.85 J/m², or less if those elements reacted in turn", "in cell 1 the thin contact has sheared, changed its structure or lost its order, as most atoms in its middle have left its crystal's sites, and the interface energy includes what that gained"]}, "run_times": ["structure search with the learned potential PET-MAD (112 atoms): 705 s on 16 vCPUs (AMD EPYC).", "r²SCAN relaxation in our DFT code (112 atoms): 372 s on 16 vCPUs (AMD EPYC).", "r²SCAN single point in our DFT code (112 atoms): 967 s on 16 vCPUs (AMD EPYC)."]}